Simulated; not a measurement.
{"formula": "SrBe2N2", "space_group": "I4/mcm", "property": "point defect", "of": {"defect": "Li on Sr's site"}, "method": {"name": "DD-RSH-CAM supercell at one k-point, with the atoms held where r²SCAN left them after a search in PBEsol, and corrected for its size", "program": "VASP 6.6.1, with our DFT code for the band gap and the permittivities, and pydefect 0.10.1 for the correction", "known_error": "Four deep acceptors' levels were 0.4 to 1.2 eV deeper than measured."}, "notes": ["Charges from +1 to −1 were calculated, in a supercell of 80 atoms whose images lie 10.9 Å apart. There, at one mean-value k-point, away from Γ, VASP relaxed nine defect structures with PBEsol, and then, with r²SCAN, the best at each charge that the defect held. A relaxation stops, often at its first step in the second functional, once it is predicted to gain under 4 meV more in the first or 8 meV in the second, and that gain is counted. One that runs out of steps may have up to 50 meV left. The size correction (after Kumagai and Oba) uses a static permittivity of 10.3 to 15.2 by axis.", "Only the nearest neighbours are listed, so longer bonds may be left out.", "The remaining notes are on the crystal's structure and ground state.", "The gap in r²SCAN is typically 20 to 30% too narrow, by our tests."], "structure": {"cell": {"a": 5.598, "c": 7.564}, "sites": [["Sr", "4a", 0, 0, 0.25], ["Be", "8h", 0.127, 0.627, 0], ["N", "8h", 0.3321, 0.8321, 0]], "relaxed_in": "r²SCAN", "starting_structure": "a measured one from the Crystallography Open Database"}, "values": {"host_band_gap_eV": 3.84, "stable_charges": [0, -1], "further_charges_may_be_stable": true, "transition_levels": [{"charges": "0/-1", "above_valence_band_eV": 0.89, "below_conduction_band_eV": 2.95}]}, "ground_state": {"method": "r²SCAN", "program": "our DFT code", "energy_above_hull_meV_per_atom": 0, "magnetic_order": "none"}, "notes_on_the_results": {"notes": ["VASP then ran DD-RSH-CAM on two of the defect's structures and on the perfect cell, with the atoms held. Those are the states that were stable in r²SCAN or might become so, and the hybrid hasn't tested any other charge. The valence-band top is the perfect cell's highest level, moved by r²SCAN's step from its k-point to the true top, and the gap of 3.8 eV is DD-RSH-CAM's by our DFT code. DD-RSH-CAM's share of exact exchange falls from 100% at short range to 22% at long range, which is the inverse of the crystal's electronic permittivity, and is half way between at 0.4 Å.", "As the Fermi level rises through the gap, the defect's charge goes from 0 to −1. (0/−1) lies 0.89 eV above the valence-band top and 2.95 eV below the conduction-band bottom. No positive state was found to be stable in the gap (but no starting structure put a second hole into the first one's distortion).", "Counting from the valence-band top, the study from r²SCAN's energies, in HSE06's gap of 3.1 eV, has (0/−1) at 0.50 eV. That puts (0/−1) 2.57 eV below HSE06's conduction-band bottom. That study's energy at a charge of 0 isn't plain r²SCAN's, whose self-interaction tends to spread a carrier. The trapped hole's energy is taken from its orbital, as calculated in the same structure without that carrier.", "At a charge of −1, it has 8 N at 2.72 to 2.98 Å and 8 Be at 2.73 to 2.96 Å, where Sr had 8 N at 2.81 Å and 8 Be at 2.91 Å. At a charge of 0, with one unpaired electron and 60% of the atoms' spin on two N, it has 4 N at 2.37 to 2.48 Å and 4 Be at 2.45 to 2.54 Å, where Sr had 8 N at 2.81 Å and 8 Be at 2.91 Å (of which 4 Be are now 3.24 to 3.39 Å away and 4 N are now 3.31 to 3.36 Å away), and lies 0.7 Å off the site.", "With self-interaction taken out, the study in r²SCAN traps a hole 0.50 eV from the valence-band top, at a charge of 0. Methods can differ by half an eV or more on such a carrier, even on one structure."]}, "run_times": {"this_property": ["Our DFT code, r²SCAN DFPT permittivity and Born charges with their ground state (10 atoms, 5×5×5 k-mesh, further k-points of its own for the field's response): 5 s on 16 vCPUs (AMD EPYC).", "Our DFT code, RPA@r²SCAN dielectric matrix at one q-point with its ground state (10 atoms, 4 k-points, 1,064 empty bands, 150 eV screening cutoff): 7 s on 16 vCPUs (AMD EPYC).", "Our DFT code, DD-RSH-CAM single point (10 atoms, 75 k-points): 14 s on 16 vCPUs (AMD EPYC).", "Our DFT code, DD-RSH-CAM's screened stand-in single point with band energies (10 atoms, 75 k-points, bands at 6 k-points): 35 s on 16 vCPUs (AMD EPYC).", "Our DFT code, r²SCAN single point (10 atoms, 75 k-points): 5 s on 4 vCPUs (Intel Xeon 6975P-C).", "Our DFT code, HSE06 single point with band energies (10 atoms, 75 k-points, bands at 6 k-points): 44 s on 16 vCPUs (AMD EPYC).", "Our DFT code, r²SCAN single point with band energies (10 atoms, 6×6×6 k-mesh, bands at 4 k-points): 7 s on 4 vCPUs (Intel Xeon 6975P-C).", "Our DFT code, r²SCAN DFPT Γ-point phonons, permittivity and Born charges with their ground state (10 atoms, 5×5×5 k-mesh, further k-points of its own for the field's response): 14 s on 16 vCPUs (AMD EPYC).", "pydefect, finite-size charge corrections, 16 runs: 2 to 3 s each on 4 vCPUs, summing to 41 s.", "Its runs, timed or not, include those on the perfect crystal, and the semilocal search for the defect's structures."]}}